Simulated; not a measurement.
{"formula": "MnNi6Al", "space_group": "P4/mmm", "property": "magnetic ground state among collinear orders", "method": {"name": "r²SCAN", "program": "dft", "known_error": "On metals of V to Ni other than oxides and halides in our tests, it told rightly whether a magnet has a net moment or is an antiferromagnet in 82 of 96, made strong magnets' net moments 14% too large on average, and gave moments to 13 of 22 that have no magnetic order. Its competing phases and elements may have used any of our builds. Put on one zero, their energies agreed within 0.13 meV per atom in nine of ten, but about one magnetic run in fifty ended in another state."}, "notes": ["The moments are spins alone, and a site's is that within a sphere whose radius is about 0.4 of its atom's shortest bond.", "A label such as Ni1 counts that element's sites, in the structure's order.", "Moments that are too large can reverse the polarisation's sign, as they do in iron.", "In our tests r²SCAN made most magnetic metals' net moments too large, a few by over half. A weak moment can be several times too large, and even a large one may not be real."], "caution": "Some of these results are doubtful; see the notes after them.", "values": {"magnetic_order": "ferromagnetic", "kind_of_order_is_decided_in_this_method": true, "net_moment_μB_per_formula_unit": 6.36, "magnetisation_T": 0.84, "site_moments_μB": {"Mn": 3.51, "Ni1": 0.54, "Ni2": 0.55, "Al": -0.04}, "spin_polarisation_at_fermi_level_percent": -25, "list_of_orders": [{"order": "parallel spins", "energy_meV_per_magnetic_atom": 0}, {"order": "spins opposed in half of the Mn–Mn pairs at 3.54 Å and none at 5.00 Å", "energy_meV_per_magnetic_atom": 40}, {"order": "spins opposed in none of the Mn–Mn pairs at 3.54 Å and half at 5.00 Å", "energy_meV_per_magnetic_atom": 41}, {"order": "spins opposed in half of the Mn–Mn pairs at 3.54 Å and half at 5.00 Å", "energy_meV_per_magnetic_atom": 45}, {"order": "spins opposed in all of the Mn–Mn pairs at 3.54 Å and all at 5.00 Å", "energy_meV_per_magnetic_atom": 49}]}, "measured": ["Measured on AlMnNi6 (alloy, Pm-3m): saturation moment per atom 0.4662 μB (vibrating sample magnetometer down to 4.2 K).", "Measured on Mn0.5Al0.5Ni3 (alloy, Pm-3m): saturation moment per atom 0.465 μB (Spontaneous magnetisation extrapolated to 0 K)."], "structure": {"cell": {"a": 5.004, "c": 3.535}, "sites": [["Mn", "1a", 0, 0, 0], ["Ni", "2f", 0, 0.5, 0], ["Ni", "4k", 0.251, 0.251, 0.5], ["Al", "1c", 0.5, 0.5, 0]], "relaxed_in": "r²SCAN", "starting_structure": "a calculated one from the Alexandria database"}, "ground_state": {"method": "r²SCAN", "program": "dft", "energy_above_hull_meV_per_atom": 11}, "notes_on_the_results": {"notes": ["By their coarse meshes of k-points, the list's energies can be several meV off.", "The polarisation is averaged over about 0.1 eV, and is negative since it favours the minority spin.", "This is the lowest state found from nine collinear starts. The list's distances and energies, per Mn or Ni atom, are from rougher runs with fewer k-points, on the structure relaxed from parallel spins. With the two compared states relaxed and with the full k-points, the best other state (spins opposed in none of the pairs at 3.54 Å and half at 5.00 Å) lies 40 meV per Mn or Ni atom higher. The list leaves out further states, from +59 up."]}}